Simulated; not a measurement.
{"formula": "LaFeP", "space_group": "P4/nmm", "property": "magnetic moments under pressure", "method": {"name": "r²SCAN+rVV10, from cells of slightly less and more volume with the shape and atoms relaxed, at 0 K", "program": "dft", "known_error": "In our tests of r²SCAN on three strongly magnetic metals, the net moment's fall with pressure was within 12% of the measured one in two of them, but three times too small in YFe₂, and in 29 crystals whose d ln m/d ln V was 1 or more, another meta-GGA found no magnetic order in half, and typically differed by a factor of two in the rest."}, "notes": ["Its molecules, chains or layers are only weakly bound to one another, so the modulus, and any slope per GPa, is rough.", "The remaining notes are on the crystal's structure and ground state.", "In square sheets of Fe in tetrahedra, r²SCAN gives moments that are too large, and often a gap. Real crystals with such sheets are mostly metals, with smaller moments or, as in FeSe and LiFeAs, no magnetic order."], "caution": "The crystal's structure or ground state is in some doubt; see the notes after the results.", "values": {"log_moment_slope_with_log_volume": 5.29, "hydrostatic_bulk_modulus_GPa": 36.3}, "structure": {"origin_choice": 2, "cell": {"a": 3.827, "c": 8.367}, "sites": [["La", "2c", 0.25, 0.25, 0.2908], ["Fe", "2a", 0.75, 0.25, 0], ["P", "2c", 0.25, 0.25, 0.8648]], "relaxed_in": "r²SCAN+rVV10", "starting_structure": "a calculated one from the Alexandria database"}, "ground_state": {"method": "r²SCAN+rVV10", "program": "dft", "energy_above_hull_meV_per_atom": 318, "magnetic_order": "antiferromagnetic"}, "notes_on_the_results": {"notes": ["With 2% less and more volume (steps of 0.02 in ln V), and the shape and atoms relaxed, in the same magnetic order, the pressure changes by +0.75 and −0.71 GPa, which is a bulk modulus of 36.3 GPa. Each 1% of volume changes a by 0.10% and c by 0.80%.", "The integral of the spin density's size, which is 0.36 μB per atom, changes by −11.14% when squeezed and by +10.02% when stretched, so d ln m/d ln V is 5.29.", "The remaining notes are on the crystal's structure and ground state.", "DFT often gives a metal weak moments that the real one lacks, so this one's may not be real."]}, "run_times": {"this_property": ["r²SCAN+rVV10 relaxation in a fixed cell, 5 runs (6 atoms, 648 k-points, spin-polarised): from 28 s (2 steps) to 52 s (4 steps) on 16 vCPUs (Intel Xeon), summing to 3.3 min."]}}